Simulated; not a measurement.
{"formula": "Y3Mn2Sb3O14", "space_group": "R-3m", "property": "dielectric response", "method": {"name": "r²SCAN+U (U = 1.7 eV on Mn) finite displacements for the vibrations and the Born charges, by forces and Berry phases, and HSE06 perturbation theory for the electronic permittivity, at 0 K, in its magnetic order", "program": "dft", "known_error": "In our tests of this method on magnetic insulators in which HSE06 gave a value, most of them with a U, the electronic permittivity was typically 5% from the measured one (12 crystals, whose mean errors reached 10%), and the static one typically 7% (15, many measured at room temperature, whose mean errors reached 21%)."}, "notes": ["The indices and the reflectance, at normal incidence, hold well below the gap and above the vibrations, and the polarisability is by Clausius and Mossotti's relation. A single permittivity is a mean over directions, and the single index and the reflectance follow from the mean electronic permittivity. The principal indices are listed lowest first, and the birefringence is their spread.", "Tensors have x along a and y in the plane of a and b, and a Born tensor is that of the atom at its site's listed position, with a row for each direction of the field. An element's sites are numbered in the structure's order.", "The listed frequencies are harmonic, at Γ and transverse, with each degenerate set given once, and a negative one is imaginary. Stability away from Γ wasn't calculated.", "The values leave out spin–orbit coupling.", "The remaining notes are on the crystal's structure and ground state.", "In our tests on oxides of divalent Mn or Ni, the gap in r²SCAN with a U was mostly too narrow, by up to 1.8 eV.", "r²SCAN+U can choose the wrong magnetic order, or give one to a crystal that really has none."], "caution": "Some of these results are doubtful; see the notes after them.", "values": {"static_permittivity": null, "electronic_permittivity": 3.85, "ionic_permittivity": null, "refractive_index": 1.96, "principal_refractive_indices": [1.959, 1.963, 1.963], "birefringence": 0.004, "reflectance_below_the_gap": 0.105, "electronic_polarisability_Å3_per_formula_unit": 31.7, "static_permittivity_tensor": null, "electronic_permittivity_tensor": [[3.85, 0, 0], [0, 3.85, 0], [0, 0, 3.84]], "born_charges_e": [{"site": "Y", "mean": 3.88, "tensor": [[3.65, 0, 0], [0, 4.17, 0.11], [0, 0.26, 3.81]]}, {"site": "Mn1", "mean": 2.51, "tensor": [[2.44, 0, 0], [0, 2.44, 0], [0, 0, 2.66]]}, {"site": "Mn2", "mean": 2.47, "tensor": [[2.64, 0, 0], [0, 2.64, 0], [0, 0, 2.12]]}, {"site": "Sb", "mean": 4.81, "tensor": [[4.97, 0, 0], [0, 4.92, 0.7], [0, 0.22, 4.53]]}, {"site": "O1", "mean": -2.45, "tensor": [[-2.5, 0, 0], [0, -2.5, 0], [0, 0, -2.36]]}, {"site": "O2", "mean": -2.21, "tensor": [[-2.1, -0.56, -0.13], [-0.56, -2.76, 0.07], [-0.1, 0.06, -1.78]]}, {"site": "O3", "mean": -2.14, "tensor": [[-2.01, -0.01, -0.02], [-0.01, -2.02, 0.01], [-0.06, 0.03, -2.4]]}], "infrared_active_frequencies_cm-1": [-24, 117, 118, 123, 155, 172, 180, 186, 198, 233, 265, 298, 306, 317, 318, 341, 386, 401, 438, 448, 480, 647, 673, 727], "permittivity_that_each_adds": null, "other_optical_frequencies_cm-1": [105, 164, 186, 237, 303, 316, 326, 350, 384, 397, 487, 495, 517, 598, 637, 720, 767, 804], "highest_polar_longitudinal_frequency_cm-1": 781}, "structure": {"cell": {"a": 7.39, "c": 17.309}, "sites": [["Y", "9d", 0.5, 0, 0.5], ["Mn", "3a", 0, 0, 0], ["Mn", "3b", 0, 0, 0.5], ["Sb", "9e", 0.5, 0, 0], ["O", "6c", 0, 0, 0.1185], ["O", "18h", 0.1343, 0.8657, 0.6863], ["O", "18h", 0.1521, 0.8479, 0.4449]], "relaxed_in": "r²SCAN+U (U = 1.7 eV on Mn)", "starting_structure": "a calculated one from the Materials Project"}, "ground_state": {"method": "r²SCAN+U", "program": "dft", "energy_above_hull_meV_per_atom": 0, "magnetic_order": "ferrimagnetic", "kind_of_order_is_decided_in_this_method": false}, "notes_on_the_results": {"notes": ["Those differ slightly, which adds to the error of any difference between the runs, and can by itself fail a check.", "Perturbation theory here doesn't take r²SCAN with spin, so the electronic permittivity is HSE06's, on the same structure. The field's k-mesh was a little too coarse. So HSE06's response is corrected by half of the change that PBEsol+U shows from that mesh to a converged one, since HSE06's electronic permittivity changed by about that share in our tests. Uncorrected, the mean electronic permittivity is 3.82.", "The static permittivity is too unsure to count as a result. A vibration at Γ is imaginary, at 24i cm⁻¹, so in r²SCAN+U the crystal would distort, unless zero-point motion or heat holds it. The ions' response holds only at a minimum. Moving the atoms along the vibration at 24i cm⁻¹ would lower the space group to Cm or C2, or further, depending on how its components are combined. From the electrons and the real vibrations alone, the static permittivity would be 15.3 in the plane of a and b and 16.9 along c, with a mean of 15.8. That leaves out a polar vibration that came out imaginary or at zero, so a real crystal's value may be far higher for a field along that vibration's dipole.", "The lowest optical vibration's kinetic energy is 74% Mn and 15% Y, and the highest one's 100% O.", "By site, the lowest vibration's kinetic energy is 74% Mn1 and 15% Y.", "The structure's symmetry forbids piezoelectricity.", "For comparison, the crystal was relaxed again and calculated wholly in PBEsol, with a U of 3.9 eV on Mn. Its volume there is 0.3% smaller. Its gap on the k-mesh is then 1.32 eV. That gives a mean electronic permittivity of 4.47 and no firm static one, with the lowest vibration at 9 cm⁻¹. That relaxation, and any run in PBEsol with phonons or Berry phases, count in this record's times, but not in its values.", "The remaining notes are on the crystal's structure and ground state.", "The magnetic order is undecided, since the lowest states are too close to rank with confidence."]}, "run_times": {"this_property": ["r²SCAN+U finite-difference Γ-point phonons with their ground state (22 atoms, 4×4×4 k-mesh, spin-polarised): 10 min on 16 vCPUs (Intel Xeon).", "r²SCAN+U single point with Berry-phase polarisation (22 atoms, 4×4×4 k-mesh, spin-polarised): 39 s on 4 vCPUs (Intel Xeon).", "r²SCAN+U single point with Berry-phase polarisation, 16 runs (22 atoms, 4×4×4 k-mesh, spin-polarised): 13 to 60 s each on 16 vCPUs, summing to 7.1 min.", "HSE06 single point (22 atoms, 16 k-points, spin-polarised): 26 s on 16 vCPUs (Intel Xeon).", "HSE06 DFPT permittivity and Born charges with their ground state (22 atoms, 16 k-points, spin-polarised): 12 min on 32 vCPUs (Intel Xeon).", "PBEsol+U single point, 3 runs (22 atoms, spin-polarised): from 14 s (50 k-points) to 53 s (175 k-points) on 4 vCPUs, summing to 95 s.", "PBEsol+U single point with band energies, 4 runs (22 atoms, 175 k-points, spin-polarised): from 10 s (bands at 4 k-points) to 20 s (bands at 33 k-points) on 16 vCPUs, summing to 57 s.", "PBEsol+U DFPT permittivity and Born charges with their ground state (22 atoms, 16 k-points, spin-polarised): 66 s on 16 vCPUs (Intel Xeon).", "PBEsol+U DFPT permittivity and Born charges with their ground state (22 atoms, 108 k-points, further k-points of its own for the field's response, spin-polarised): 48 s on 16 vCPUs (AMD EPYC).", "PBEsol+U relaxation (22 atoms, 50 k-points, spin-polarised, 6 steps): 11 s on 16 vCPUs (AMD EPYC).", "PBEsol+U DFPT Γ-point phonons, permittivity and Born charges with their ground state (22 atoms, 108 k-points, further k-points of its own for the field's response, spin-polarised): 4.7 min on 16 vCPUs (Intel Xeon).", "Together these used 13 vCPU-hours."]}}